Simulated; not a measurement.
{"formula": "BaAl2Se4", "space_group": "Cccm", "property": "Seebeck coefficient against doping and temperature", "of": {"carriers": "electrons"}, "method": {"name": "Boltzmann equation at a constant relaxation time, on r²SCAN's bands with spin–orbit coupling and without rVV10", "program": "The DFT code and BoltzTraP2 26.3.1", "known_error": "In our only tests with gaps over 1 eV in r²SCAN, on three oxides and TiCoSb, whose gaps reach 2.2 eV, it fell short of all 14 measured coefficients, typically by a third. Our checks add no k-points between the lines that a note describes, so a value can occasionally be off by several times what they show, above all where many bands cross near an edge, as in a supercell."}, "notes": ["Each mass is that of one parabolic band with as many electrons and the same conductivity or Seebeck coefficient.", "The values without an axis are for grains of all orientations side by side.", "While one sign of carrier conducts, the coefficient depends on how the relaxation time changes with energy, and not on its length. The second set of values has scattering in proportion to the density of states, which in doped crystals missed measurements by more, nearly always falling short, and sometimes had the wrong sign.", "Doping only moves the Fermi level in the static crystal's bands, which is crude at 10²¹ per cm³. Phonon drag and polarons are left out, and whether the crystal can be so doped or so heated isn't calculated.", "The remaining notes are on the crystal's structure and ground state.", "The gap in r²SCAN+rVV10 is typically 20 to 30% too narrow, by our tests."], "structure": {"cell": {"a": 6.192, "b": 11.353, "c": 11.385}, "sites": [["Ba", "4a", 0, 0, 0.25], ["Al", "8l", 0.0007, 0.2568, 0], ["Se", "8k", 0.25, 0.25, 0.1612], ["Se", "8l", 0.2404, 0.911, 0]], "relaxed_in": "r²SCAN+rVV10", "starting_structure": "a calculated one from the Materials Project"}, "values": {"net_doping_per_cm3": [1e+18, 1e+19, 1e+20, 1e+21], "seebeck_coefficient_microvolt_per_K": {"300 K": [-420, -228, -89, -34], "600 K": [-532, -337, -170, -62], "900 K": [-608, -411, -228, -88]}, "seebeck_coefficient_with_scattering_by_density_of_states_microvolt_per_K": {"300 K": [-370, -181, -29, 16], "600 K": [-454, -258, -84, 9], "900 K": [-514, -317, -133, -5]}, "seebeck_coefficient_by_axis_microvolt_per_K": {"a": {"300 K": [-422, -230, -89, -38], "600 K": [-531, -336, -167, -67], "900 K": [-606, -410, -227, -92]}, "b": {"300 K": [-421, -230, -99, -36], "600 K": [-548, -354, -191, -62], "900 K": [-628, -431, -247, -88]}, "c": {"300 K": [-417, -225, -82, null], "600 K": [-521, -326, -157, null], "900 K": [-593, -396, -214, null]}}, "conductivity_over_relaxation_time_1e18_per_ohm_m_s": {"300 K": [0.051, 0.51, 4.7, 35], "600 K": [0.047, 0.47, 4.4, 31], "900 K": [0.041, 0.41, 3.9, 27]}, "conductivity_over_relaxation_time_by_axis_1e18_per_ohm_m_s": {"a": {"300 K": [0.065, 0.64, 6.1, 42], "600 K": [0.06, 0.6, 5.6, 39], "900 K": [0.052, 0.52, 4.9, 34]}, "b": {"300 K": [0.034, 0.34, 3.2, 36], "600 K": [0.033, 0.33, 3.3, 30], "900 K": [0.032, 0.32, 3.1, 25]}, "c": {"300 K": [0.055, 0.55, 4.9, null], "600 K": [0.049, 0.48, 4.3, null], "900 K": [0.04, 0.4, 3.6, null]}}, "fermi_level_above_the_conduction_band_bottom_eV": {"300 K": [-0.06, 0.01, 0.13, 0.38], "600 K": [-0.18, -0.06, 0.1, 0.36], "900 K": [-0.34, -0.16, 0.04, 0.32]}, "conductivity_mass_in_electron_masses": {"300 K": [0.55, 0.55, 0.59, 0.8], "600 K": [0.59, 0.6, 0.64, 0.9], "900 K": [0.68, 0.68, 0.72, 1.0]}, "seebeck_mass_in_electron_masses": {"300 K": [0.56, 0.57, 0.67, 1.1], "600 K": [0.67, 0.68, 0.79, 1.1], "900 K": [0.81, 0.81, 0.88, 1.0]}, "highest_power_factor_over_relaxation_time_1e10_W_per_m_K2_s": {"300 K": 5.1, "600 K": 16, "900 K": 26}, "doping_at_that_power_factor_per_cm3": {"300 K": 3e+20, "600 K": 4e+20, "900 K": 4e+20}, "seebeck_coefficient_at_that_power_factor_microvolt_per_K": {"300 K": -60, "600 K": -104, "900 K": -140}, "with_a_coefficient_of_at_least_100_microvolt_per_K": {"highest_power_factor_over_relaxation_time_1e10_W_per_m_K2_s": {"300 K": 3.5}, "doping_at_that_power_factor_per_cm3": {"300 K": 7e+19}, "seebeck_coefficient_at_that_power_factor_microvolt_per_K": {"300 K": -101}}, "gap_of_these_bands_eV": 3.43}, "ground_state": {"method": "r²SCAN+rVV10", "program": "dft", "energy_above_hull_meV_per_atom": 0, "magnetic_order": "none"}, "notes_on_the_results": {"notes": ["The bands have a gap of 3.43 eV, against a gap of 3.56 eV without spin–orbit coupling.", "Within 0.3 eV of their bottom, the conduction bands have minima at the zone-boundary point k = (0, 1, 0) (one valley) and at Γ (one valley, 0.16 eV higher). Here k is in the reciprocal axes of the conventional cell. Valleys with a barrier of under 15 meV between them count as one. Where two bands cross, the interpolation can make the crossing look like a valley.", "The sums count the calculated bands' states within 1.2 eV of the band edges, with BoltzTraP2's limit on the Fermi function's argument (fd._FD_XMAX) set to 60. For the second set, our script finds the mean squared velocity at each energy in bins of 0.005 meV, on up to eight randomly shifted k-meshes.", "BoltzTraP2 interpolated the bands from 253 k-points that symmetry leaves distinct, and misses further points near the edges by about 1 meV. The crystal's lattice planes lie up to 11.4 Å apart, so each k-point near a band edge was put on a line of 12 across the zone, at right angles to those planes. As a check, the sums were repeated with lines of half as many, and with a Fourier series that is smoother from one line to the next, each time with other random shifts. That changes the given tables of Seebeck coefficients and conductivities by 5% or less, with a coefficient's size taken as at least 86 μV/K and at most 500. Any that it changes by over 5%, or doesn't give, is null, as is an axis's coefficient wherever its conductivity is. So is any mass or power factor that rests on one, or itself changes by over 10%, or whose best doping isn't settled.", "The highest power factor is sought among the dopings of 10¹⁷ to 10²¹ per cm³ that give the coefficient the carriers' own sign, and leave the Fermi level within 0.5 eV of the gap. At 300 K its coefficient is under 100 μV/K in size, so the carriers' own conduction of heat would leave a poor thermoelectric."]}, "run_times": {"this_property": ["r²SCAN single point, 2 runs (14 atoms): 11 s (24 k-points) and 21 s (108 k-points) on 4 vCPUs (AMD EPYC).", "r²SCAN single point with band energies (14 atoms, 24 k-points, bands at 50 k-points): 12 s on 16 vCPUs (AMD EPYC).", "r²SCAN single point with band energies (14 atoms, 24 k-points, bands at 14 k-points): 17 s on 4 vCPUs (AMD EPYC).", "r²SCAN+SOC single point with band energies, 3 runs (14 atoms, 24 k-points): from 80 s (bands at 26 k-points) to 2.4 min (bands at 67 k-points) on 4 vCPUs, summing to 5.3 min.", "r²SCAN+SOC single point with band energies (14 atoms, 24 k-points, bands at 162 k-points): 4.1 min on 16 vCPUs (Intel Xeon).", "BoltzTraP2, band interpolation and Boltzmann transport, 3 runs (14 atoms, 18 bands): from 17 s (179 irreducible k-points) to 24 s (253 irreducible k-points) on 4 vCPUs (AMD EPYC), summing to 58 s.", "BoltzTraP2, band interpolation and search for valleys (14 atoms, 18 bands, 97 irreducible k-points): 4 s on 4 vCPUs (Intel Xeon).", "Together these used 98 vCPU-minutes."]}}